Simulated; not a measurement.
{"formula": "CsPdCl3", "space_group": "Pm-3m", "property": "effective masses", "method": {"name": "r²SCAN+rVV10 without spin–orbit coupling or phonons, as the bare bands' conductivity masses, averaged over each edge's carriers at 300 K", "program": "The DFT code and BoltzTraP2 26.3.1", "known_error": "We have no test on magnets, whose masses depend strongly on the functional."}, "notes": ["The distance to the next band is the least at one k-point, among the states within 0.1 eV of the edge.", "Spin–orbit coupling splits a degenerate valence top, and in our tests on nine cubic crystals made the holes' density-of-states mass 1.8 times lighter.", "The moments are held in their order, which a real crystal may have lost at 300 K. Another order, even of nearly the same energy, can halve or double a heavy mass.", "The remaining notes are on the crystal's structure and ground state.", "Without a U, the gap in r²SCAN+rVV10 of a compound with moments on an open d shell can be several times too narrow.", "r²SCAN+rVV10 can choose the wrong magnetic order, or give one to a crystal that really has none."], "caution": "Some of these results are doubtful; see the notes after them.", "values": {"electron_mass_mₑ": 0.55, "electron_density_of_states_mass_mₑ": 1.6, "effective_density_of_conduction_states_at_300_K_per_cm3": 5.2e+19, "distance_to_the_next_conduction_band_of_its_spin_eV": 1.68, "hole_mass_mₑ": 0.3, "hole_density_of_states_mass_mₑ": 3.7, "effective_density_of_valence_states_at_300_K_per_cm3": 1.8e+20, "distance_to_the_next_valence_band_of_its_spin_eV": 0.0}, "structure": {"cell": {"a": 4.995}, "sites": [["Cs", "1a", 0, 0, 0], ["Pd", "1b", 0.5, 0.5, 0.5], ["Cl", "3c", 0, 0.5, 0.5]], "relaxed_in": "r²SCAN+rVV10", "starting_structure": "a calculated one from the Open Quantum Materials Database"}, "ground_state": {"method": "r²SCAN+rVV10", "program": "dft", "energy_above_hull_meV_per_atom": 0, "magnetic_order": "antiferromagnetic"}, "notes_on_the_results": {"notes": ["Two bands of one spin meet at the valence top, to within 5 meV.", "The gap of these bands, 0.34 eV, is well under HSE06's, 1.39, so a light band's mass is probably too light.", "The magnetic cell is twice as large as the crystal's primitive cell. That folds the bands, so the next band can be the same one, brought from another wavevector.", "The remaining notes are on the crystal's structure and ground state.", "Learned potentials relaxed some other structures of this formula and put them higher, and DFT didn't calculate them, so one may still be lower."]}, "run_times": {"this_property": ["r²SCAN+rVV10 single point with band energies, 6 runs (10 atoms, 6×6×6 k-mesh, spin-polarised): from 11 s (bands at 239 k-points) to 35 s (bands at 320 k-points) on 16 vCPUs, summing to 1.9 min.", "r²SCAN+rVV10 single point with band energies (10 atoms, 6×6×6 k-mesh, bands at 1 k-point, spin-polarised): 16 s on 4 vCPUs (Intel Xeon).", "BoltzTraP2, band interpolation and Boltzmann transport (10 atoms, 6 bands, 565 irreducible k-points): 15 s on 4 vCPUs (AMD EPYC).", "Together these used 33 vCPU-minutes."]}}